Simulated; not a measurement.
{"formula": "Ce2Zr2O7", "space_group": "Fd-3m", "property": "a calculation that gave no result", "of": {"calculation": "a slab", "settings": {"faces": 3, "most_electrons": 3000, "hybrid_electrons": 1650, "states": true, "thickness": 12, "hybrid": true}, "face": "(1 1 1)"}, "method": {"name": "a slab, for the crystal as relaxed in r²SCAN+U (U = 1 eV on Ce)", "program": "dft"}, "notes": ["The remaining notes are on the crystal's structure and ground state.", "In our tests on UO₂, CeO₂ and CeF₃, the gap in r²SCAN+U was about 1 to 3 eV too narrow (against the measured gaps in Chen and Kaltsoyannis, J. Phys. Chem. C 126, 11426, 2022; Lukens et al., Chemical Science, 2023; and Itoh et al., Journal of Luminescence, 2009).", "r²SCAN+U can choose the wrong magnetic order, or give one to a crystal that really has none."], "caution": "The crystal's structure or ground state is in some doubt; see the notes after the results.", "structure": {"origin_choice": 2, "cell": {"a": 10.756}, "sites": [["Ce", "16c", 0, 0, 0], ["Zr", "16d", 0.5, 0.5, 0.5], ["O", "8a", 0.125, 0.125, 0.125], ["O", "48f", 0.4171, 0.125, 0.125]], "relaxed_in": "r²SCAN+U (U = 1 eV on Ce)", "starting_structure": "a calculated one from the Materials Project"}, "ground_state": {"method": "r²SCAN+U", "program": "dft", "energy_above_hull_meV_per_atom": 0, "magnetic_order": "ferromagnetic", "kind_of_order_is_decided_in_this_method": false}, "notes_on_the_results": {"notes": ["The slab of (1 1 1) gave no values. A run needed more time or memory than it was given.", "The remaining notes are on the crystal's structure and ground state.", "The magnetic order is undecided, since the lowest states are too close to rank with confidence.", "An order of the f orbitals shifts atoms by up to 0.01 Å, which is averaged out in the structure that is given."]}, "run_times": {"this_calculation": ["The learned potential PET-OMat, first guess at the structure, which DFT may not use (22 atoms): 7 s on 4 vCPUs (AMD EPYC).", "The learned potential PET-OMat, screening and relaxations of candidate slabs, 5 runs: from 7 s (at most 96 atoms) to 5.2 min (at most 200 atoms, 4 faces) on 16 vCPUs, summing to 12 min.", "r²SCAN+U single point, with its SCF unconverged, 2 runs (66 atoms, 9 k-points, spin-polarised, cell with vacuum): 3.9 to 4.9 h each on 16 vCPUs.", "r²SCAN+U single point, with its SCF unconverged, 6 runs (spin-polarised, cell with vacuum): from 13 min (110 atoms, 6 k-points) to 3.0 h (66 atoms, 64 k-points) on 32 vCPUs, summing to 6.7 h.", "r²SCAN+U single point (66 atoms, 9 k-points, spin-polarised, cell with vacuum): 52 min on 32 vCPUs (Intel Xeon).", "r²SCAN+U single point (22 atoms, 36 k-points, spin-polarised): 93 s on 4 vCPUs (AMD EPYC).", "r²SCAN+U single point, out of memory, 3 runs (spin-polarised, cell with vacuum): from 2 s (66 atoms, 64 k-points) to 15 s (176 atoms, 6 k-points) on 32 vCPUs, summing to 29 s.", "r²SCAN+U single point, out of memory, 2 runs (110 atoms, 6 k-points, spin-polarised, cell with vacuum): 2 s each on 16 vCPUs (AMD EPYC).", "r²SCAN+U single point with band energies (22 atoms, 3×3×3 k-mesh, bands at 1 k-point, spin-polarised): 37 s on 4 vCPUs (AMD EPYC).", "HSE06 single point with band energies (22 atoms, 3×3×3 k-mesh, bands at 2 k-points, spin-polarised): 49 min on 16 vCPUs (AMD EPYC).", "Together these used 399 vCPU-hours."]}}